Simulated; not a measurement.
{"formula": "AgCuV2O6", "space_group": "C2/c", "property": "effective masses", "method": {"name": "r²SCAN without spin–orbit coupling or phonons, as the bare bands' conductivity masses, averaged over each edge's carriers at 300 K", "program": "The DFT code and BoltzTraP2 26.3.1"}, "notes": ["A carrier's mass is the harmonic mean over directions.", "The distance to the next band is the least at one k-point, among the states within 0.1 eV of the edge.", "Coordinates of k are in the reciprocal axes of the conventional cell.", "The remaining notes are on the crystal's structure and ground state.", "r²SCAN binds monovalent Cu in oxides too weakly against divalent Cu and the metal, by about 0.1 eV for each Cu atom in our test against measurement. So it makes Cu₂O unstable against CuO and Cu, though the real one is stable.", "r²SCAN puts Cu's and Ag's filled d levels too high, so such a compound's gap is typically 0.8 to 1.5 eV too narrow, and can close."], "caution": "Some of these results are doubtful; see the notes after them.", "structure": {"cell": {"a": 10.315, "b": 9.993, "c": 5.7, "beta": 111.83}, "sites": [["Ag", "4e", 0, 0.0902, 0.25], ["Cu", "4e", 0, 0.7768, 0.25], ["V", "8f", 0.1795, 0.4131, 0.2035], ["O", "8f", 0.1122, 0.2629, 0.0914], ["O", "8f", 0.1458, 0.0963, 0.6837], ["O", "8f", 0.1321, 0.4619, 0.4626]], "relaxed_in": "r²SCAN", "starting_structure": "a calculated one from the Alexandria database"}, "values": {"electron_mass_mₑ": 2.6, "electron_masses_by_direction_mₑ": {"at 10° from the normal to the ab plane": 1.7, "along b": 3.6, "at 10° from a": 3.8}, "electron_density_of_states_mass_mₑ": 3.9, "effective_density_of_conduction_states_at_300_K_per_cm3": 2e+20, "conduction_bottom_at": "near k = (0.89, 0, −0.23)", "distance_to_the_next_conduction_band_eV": 0.07, "hole_mass_mₑ": 12, "hole_masses_by_direction_mₑ": {"along b": 9.0, "at 16° from the normal to the bc plane": 11, "at 16° from c": 24}, "hole_density_of_states_mass_mₑ": 13, "effective_density_of_valence_states_at_300_K_per_cm3": 1.2e+21, "valence_top_at": "near k = (0.89, 0, −0.23)", "distance_to_the_next_valence_band_eV": 0.0}, "ground_state": {"method": "r²SCAN", "program": "dft", "energy_above_hull_meV_per_atom": 23, "magnetic_order": "none"}, "notes_on_the_results": {"notes": ["The gap of these bands, 1.07 eV, is well under HSE06's with spin–orbit coupling, 1.98, so their edges may be other states than the real ones, or have other shapes."], "on_the_method": {"known_error": "We have no test on bands as narrow as its holes', whose masses depend strongly on the functional, and whose real carriers often hop as small polarons."}}, "run_times": {"this_property": ["r²SCAN single point with band energies, 5 runs (20 atoms, 36 k-points): from 9 s (bands at 66 k-points) to 23 s (bands at 320 k-points) on 16 vCPUs (AMD EPYC), summing to 88 s.", "r²SCAN single point with band energies (20 atoms, 36 k-points, bands at 2 k-points): 15 s on 4 vCPUs (Intel Xeon).", "BoltzTraP2, band interpolation and Boltzmann transport (20 atoms, 8 bands, 492 irreducible k-points): 8 s on 4 vCPUs (AMD EPYC).", "Together these used 25 vCPU-minutes."]}}